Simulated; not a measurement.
{"formula": "Ca3ZnON2", "space_group": "P4/mmm", "property": "Bader charges", "method": {"name": "r²SCAN, with Bader's analysis of the density", "program": "our DFT code", "known_error": "In our tests on over 100 crystals, our DFT code's and VASP's mean charges of an element differed by 0.01 e in the median, and by about 0.3 e at most, in perchlorates, where our DFT code's match a calculation with all the electrons."}, "notes": ["A Bader charge is not an oxidation state: in a salt it's usually smaller, and in an alloy it also counts how the atoms share the space.", "Our own script averages the atoms' charges, and gives any maximum of the density on a bond between two like atoms of a non-metal or metalloid to those atoms."], "values": {"mean_charges_e": {"Ca": 1.48, "Zn": 0.55, "O": -1.52, "N": -1.74}, "mean_basin_volumes_Å3": {"Ca": 12.4, "Zn": 18.4, "O": 16.6, "N": 17.3}}, "structure": {"cell": {"a": 3.526, "c": 8.598}, "sites": [["Ca", "1a", 0, 0, 0], ["Ca", "2h", 0.5, 0.5, 0.266], ["Zn", "1b", 0, 0, 0.5], ["O", "1c", 0.5, 0.5, 0], ["N", "2g", 0, 0, 0.2879]], "relaxed_in": "r²SCAN", "starting_structure": "a calculated one from the Alexandria database"}, "ground_state": {"method": "r²SCAN", "program": "our DFT code", "energy_above_hull_meV_per_atom": 11, "magnetic_order": "none"}, "notes_on_the_results": {"notes": ["The remaining notes are on the crystal's structure and ground state.", "At its size, the gap in r²SCAN is typically 20 to 40% too narrow, by our tests, and can be under half the real one."]}, "run_times": {"this_property": ["Our DFT code, r²SCAN single point with Bader charges (7 atoms, 384 k-points): 8 s on 4 vCPUs (AMD EPYC)."]}}